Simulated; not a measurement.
{"formula": "MgO", "space_group": "P6_3mc", "property": "effective masses", "method": {"name": "r²SCAN without spin–orbit coupling or phonons, as the bare bands' conductivity masses, averaged over each edge's carriers at 300 K", "program": "The DFT code and BoltzTraP2 26.3.1", "known_error": "We have no test on bands as narrow as its holes', whose masses depend strongly on the functional, and whose real carriers often hop as small polarons, while in our tests the electrons' masses of 12 semiconductors were 8% off HSE06's."}, "notes": ["A carrier's mass is the harmonic mean over directions.", "The distance to the next band is the least at one k-point, among the states within 0.1 eV of the edge.", "The remaining notes are on the crystal's structure and ground state.", "The gap in r²SCAN is typically 20 to 30% too narrow, by our tests."], "structure": {"cell": {"a": 3.247, "c": 10.397}, "sites": [["Mg", "2a", 0, 0, 0], ["Mg", "2b", "1/3", "2/3", 0.2486], ["O", "2a", 0, 0, 0.3087], ["O", "2b", "1/3", "2/3", 0.0591]], "relaxed_in": "r²SCAN", "starting_structure": "a calculated one from the Alexandria database"}, "values": {"electron_mass_mₑ": 0.37, "electron_density_of_states_mass_mₑ": 0.36, "effective_density_of_conduction_states_at_300_K_per_cm3": 5.5e+18, "conduction_bottom_at": "Γ", "distance_to_the_next_conduction_band_eV": 1.83, "hole_mass_mₑ": 3.1, "hole_masses_by_direction_mₑ": {"in the ab plane": 9.3, "along c": 1.3}, "hole_density_of_states_mass_mₑ": 4.9, "effective_density_of_valence_states_at_300_K_per_cm3": 2.7e+20, "valence_top_at": "Γ", "distance_to_the_next_valence_band_eV": 0.03}, "ground_state": {"method": "r²SCAN", "program": "dft", "energy_above_hull_meV_per_atom": 135, "magnetic_order": "none"}, "notes_on_the_results": {"notes": ["The remaining notes are on the crystal's structure and ground state.", "The crystal lies 135 meV per atom above another structure of this formula, a measured one (COD 9006768) in space group Fm-3m."]}, "run_times": {"this_property": ["r²SCAN single point with band energies, 5 runs (8 atoms, 147 k-points): from 6 s (bands at 8 k-points) to 16 s (bands at 173 k-points) on 4 vCPUs (Intel Xeon), summing to 56 s.", "r²SCAN single point with band energies, 2 runs (8 atoms, 147 k-points, bands at 320 k-points): 11 s each on 16 vCPUs (Intel Xeon).", "BoltzTraP2, band interpolation and Boltzmann transport (8 atoms, 10 bands, 409 irreducible k-points): 42 s on 4 vCPUs (AMD EPYC).", "Together these used 12 vCPU-minutes."]}}